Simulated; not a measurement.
{"formula": "SmTiO3Cl", "space_group": "C2/m", "property": "effective masses", "method": {"name": "r²SCAN without spin–orbit coupling or phonons, as the bare bands' conductivity masses, averaged over each edge's carriers at 300 K", "program": "Our DFT code and BoltzTraP2 26.3.1"}, "notes": ["A carrier's mass is the harmonic mean over directions.", "The distance to the next band is the least at one k-point, among the states within 0.1 eV of the edge.", "Real 4f levels, which are left out, can lie within the gap, and then take the place of a band edge.", "Values are capped at 50 mₑ. A heavier mass is only rough, and the interpolation's noise can make it far too light.", "Coordinates of k are in the reciprocal axes of the conventional cell.", "The remaining notes are on the crystal's structure and ground state.", "Sm is calculated as trivalent, with its 4f electrons held in the core, so their moment and levels are left out. Its PAW file is pslibrary's, regenerated with an added f projector that was set by agreement with VASP.", "The gap in r²SCAN is usually too narrow, but the 4f levels that are left out, above all Pr's and Tb's, can really lie inside a wide gap, and make the real one narrower still."], "caution": "Some of these results are doubtful; see the notes after them.", "values": {"electron_mass_mₑ": 6.8, "electron_masses_by_direction_mₑ": {"along b": 2.5, "along a": 21, "normal to the ab plane": "over 50"}, "electron_density_of_states_mass_mₑ": 8.9, "effective_density_of_conduction_states_at_300_K_per_cm3": 6.7e+20, "conduction_bottom_at": "zone-boundary point k = (1, 0, 0)", "distance_to_the_next_conduction_band_eV": 0.2, "hole_mass_mₑ": 4.1, "hole_masses_by_direction_mₑ": {"at 12° from a": 2.4, "along b": 5.5, "at 12° from the normal to the ab plane": 7.3}, "hole_density_of_states_mass_mₑ": 13, "effective_density_of_valence_states_at_300_K_per_cm3": 1.2e+21, "valence_top_at": "near k = (0.58, 0, −0.58)", "distance_to_the_next_valence_band_eV": 0.02}, "structure": {"cell": {"a": 9.767, "b": 3.945, "c": 10.098, "beta": 106.68}, "sites": [["Sm", "4i", 0.22, 0, 0.2055], ["Ti", "4i", 0.3794, 0, 0.5659], ["O", "4i", 0.1682, 0, 0.4385], ["O", "4i", 0.3519, 0, 0.7408], ["O", "4i", 0.4235, 0, 0.3793], ["Cl", "4i", 0.1124, 0, 0.9033]], "relaxed_in": "r²SCAN", "starting_structure": "a measured one from the Crystallography Open Database"}, "ground_state": {"method": "r²SCAN", "program": "our DFT code", "energy_above_hull_meV_per_atom": 0, "magnetic_order_without_4f_moments": "none"}, "notes_on_the_results": {"notes": ["Electrons, whose edge lies at the zone-boundary point k = (1, 0, 0): 2.54 mₑ along b, 20.9 along a and 960 normal to the ab plane, with a harmonic mean of 6.77. Their density-of-states mass, with all bands and valleys, is 8.89 mₑ. At the edge's own wavevector, the next band lies 0.30 eV higher. Among the states within 0.1 eV of the edge, that vertical distance falls to about 0.20 eV."], "on_the_method": {"known_error": "We have no test on bands as narrow as its electrons' and holes', whose masses depend strongly on the functional, and whose real carriers often hop as small polarons."}}, "run_times": {"this_property": ["Our DFT code, r²SCAN single point with band energies, 2 runs (12 atoms, 48 k-points): 8 s (bands at 2 k-points) and 16 s (bands at 85 k-points) on 4 vCPUs (AMD EPYC).", "Our DFT code, r²SCAN single point with band energies, 4 runs (12 atoms, 48 k-points): from 10 s (bands at 287 k-points) to 11 s (bands at 320 k-points) on 16 vCPUs (AMD EPYC), summing to 43 s.", "BoltzTraP2, band interpolation and Boltzmann transport (12 atoms, 7 bands, 607 irreducible k-points): 12 s on 4 vCPUs (AMD EPYC).", "Together these used 14 vCPU-minutes."]}}